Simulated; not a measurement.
{"formula": "MgHf3Zr2N6", "space_group": "C2/m", "property": "orbital make-up of the electronic states", "method": {"name": "r²SCAN, with Löwdin's projections of the states", "program": "our DFT code", "known_error": "In our tests on 61 crystals, our DFT code and VASP agreed within 0.05 eV on a centre and 1 point on a share nine times in ten, but another choice of orbitals often changes a share by 10 to 60% of itself, and typically moves a centre by 0.1 eV, or by 0.3 for an early metal's d and 0.7 for a metal's p."}, "notes": ["Our DFT code projects the states on free atoms' orbitals, made orthogonal by Löwdin's method, and our own script averages over energy, so counts and shares are approximate.", "A shell's centre is the mean energy of the middle 80% of its filled states, over all its element's atoms, and its marks are the means around their 10% and 90% points. Its count includes its share of the bonds, so a formally empty shell has one too.", "What a shell has below the lowest energy that is counted, as in the 2s bands of N, O and F, is left out, so its count can be short.", "Energies are from the Fermi level, and states are counted down to −12 eV. A shell may have gaps between its marks, so its centre is a mean and needn't be a level. Weight in a distant band can pull a mark far out, and the centre too.", "Densities of states are of both spins, and are converged to about 5%, except beside narrow peaks and in dips. Those at the Fermi level are averaged over about 0.1 eV, so beside a steep edge they take in its tail.", "The rest of the states lies in shells that aren't named, such as most elements' outer s, or in no orbital, as between the atoms. Most metals' empty p shells aren't projected on, so their neighbours' counts and shares take in part of that weight.", "These states are calculated without spin–orbit coupling, which would split Hf 5d."], "structure": {"cell": {"a": 13.975, "b": 3.199, "c": 6.403, "beta": 103.23}, "sites": [["Mg", "2a", 0, 0, 0], ["Hf", "2c", 0, 0, 0.5], ["Hf", "4i", 0.3361, 0, 0.167], ["Zr", "4i", 0.3317, 0, 0.6623], ["N", "4i", 0.1616, 0, 0.5916], ["N", "4i", 0.1664, 0, 0.0762], ["N", "4i", 0.499, 0, 0.2519]], "relaxed_in": "r²SCAN", "starting_structure": "a calculated one from the Alexandria database"}, "values": {"filled_shells": {"Hf 5d": {"electrons_per_atom": 2.2, "centre_eV": -5.04, "lower_mark_eV": -7.3, "upper_mark_eV": -1.1}, "Zr 4d": {"electrons_per_atom": 2.5, "centre_eV": -4.08, "lower_mark_eV": -7.0, "upper_mark_eV": -0.5}, "N 2p": {"electrons_per_atom": 4.2, "centre_eV": -5.24, "lower_mark_eV": -7.1, "upper_mark_eV": -3.4}}, "states_at_the_fermi_level_per_eV_per_atom": 0.18, "mean_states_per_eV_per_atom_in_ranges_from_the_fermi_level": {"−1.5 to 0 eV": 0.17, "−0.3 to 0 eV": 0.16, "0 to 0.3 eV": 0.21, "0 to 1.5 eV": 0.28}, "shares_at_the_fermi_level_percent": {"Zr 4d": 47, "Hf 5d": 31, "N 2p": 18, "the rest": 4}, "states_at_the_fermi_level_per_eV_per_atom_of_its_element": {"Hf 5d": 0.23, "Zr 4d": 0.51, "N 2p": 0.065}}, "ground_state": {"method": "r²SCAN", "program": "our DFT code", "energy_above_hull_meV_per_atom": 28, "magnetic_order": "none"}, "notes_on_the_results": {"notes": ["Within 1.5 eV of the Fermi level the density of states, per eV and atom and averaged over about 0.1 eV, is highest (0.36) at the upper end of that range. Within 1.5 eV of the Fermi level it is lowest (0.11) at the lower end of that range."]}, "run_times": {"this_property": ["Our DFT code, r²SCAN single point with density of states (12 atoms, 726 k-points, 4,851-point k-mesh for the density of states): 82 s on 16 vCPUs (AMD EPYC)."]}}